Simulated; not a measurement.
{"formula": "Sc3Co2Pt", "space_group": "P4/mmm", "property": "Bader charges", "method": {"name": "r²SCAN, with Bader's analysis of the density", "program": "our DFT code", "known_error": "In our tests on over 100 crystals, our DFT code's and VASP's mean charges of an element differed by 0.01 e in the median, and by about 0.3 e at most, in perchlorates, where our DFT code's match a calculation with all the electrons."}, "notes": ["Sites are numbered by element in the order of the structure's list, and are given only where an element's atoms differ by 0.05 e or more.", "A Bader charge is not an oxidation state: in a salt it's usually smaller, and in an alloy it also counts how the atoms share the space.", "Our own script averages the atoms' charges, and gives any maximum of the density on a bond between two like atoms of a non-metal or metalloid to those atoms.", "Electrons between the atoms, as in an electride, count as an atom's unless the density has a maximum there.", "The values leave out spin–orbit coupling.", "The remaining notes are on the crystal's structure and ground state.", "r²SCAN puts the magnetic metals Cr, Fe and Co too low in energy beside many of their compounds, so one that has been made can seem unstable, most of all where that element is among its competing phases.", "r²SCAN can give a metal moments that are too large, or that the real one lacks, and can choose the wrong order."], "values": {"mean_charges_e": {"Sc": 1.5, "Co": -1.41, "Pt": -1.69}, "charges_of_unlike_sites_e": {"Sc1": 1.45, "Sc2": 1.53}, "mean_basin_volumes_Å3": {"Sc": 10.6, "Co": 20.6, "Pt": 24.9}}, "structure": {"cell": {"a": 3.201, "c": 9.543}, "sites": [["Sc", "1a", 0, 0, 0], ["Sc", "2g", 0, 0, 0.3236], ["Co", "2h", 0.5, 0.5, 0.1668], ["Pt", "1d", 0.5, 0.5, 0.5]], "relaxed_in": "r²SCAN", "starting_structure": "a calculated one from the Alexandria database"}, "ground_state": {"method": "r²SCAN", "program": "our DFT code", "energy_above_hull_meV_per_atom": 13, "magnetic_order": "ferromagnetic"}, "run_times": {"this_property": ["Our DFT code, r²SCAN single point with Bader charges (6 atoms, 968 k-points, spin-polarised): 61 s on 4 vCPUs (AMD EPYC)."]}}